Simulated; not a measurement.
{"formula": "ZnAl2O4", "space_group": "Fd-3m", "property": "the elastic constants, and the bulk, shear and Young's moduli", "method": {"name": "small strains, starting from the crystal as relaxed in optB86b-vdW", "program": "VASP 6.6.1", "run_in": "optB86b-vdW", "as_run": ["VASP strained the relaxed crystal, in optB86b-vdW."], "in_general": "The cell is strained slightly along each independent direction, its atoms are relaxed, and the elastic constants are read from the stresses, in the ground state's own method and magnetic order. The moduli are Hill's means for a dense polycrystal at 0 K. They say how a perfect crystal gives at first, and nothing of when it yields or breaks. Our DFT code, VASP or ABINIT gives the forces and stresses, and our own scripts fit the constants to them. Outside our DFT code they also relax the atoms, and they correct VASP's stress for its cutoff."}, "notes": ["VASP strained the relaxed crystal, in optB86b-vdW."], "structure": {"origin_choice": 2, "cell": {"a": 8.127}, "sites": [["Zn", "8a", 0.125, 0.125, 0.125], ["Al", "16d", 0.5, 0.5, 0.5], ["O", "32e", 0.2641, 0.2641, 0.2641]], "relaxed_in": "optB86b-vdW", "starting_structure": "a measured one from the Crystallography Open Database"}, "values": {"bulk_modulus_in_GPa": 197, "shear_modulus_in_GPa": 103, "Young's_modulus_in_GPa": 263}, "notes_on_the_results": {"notes": ["Elastic constants in GPa (atoms relaxed under strains of about 1%): C₁₁ = 285, C₁₂ = 154, C₄₄ = 140.", "A polycrystal, by Hill's mean: bulk modulus 197 GPa, shear modulus 103 GPa, Young's modulus 263 GPa, Poisson's ratio 0.28."]}, "run_times": {"this_calculation": ["The learned potential PET-OMat, finite-difference Hessian to precondition DFT's relaxation, 3 runs (14 atoms): 10 s each on 4 vCPUs (Intel Xeon), summing to 30 s.", "VASP, optB86b-vdW relaxation in a fixed cell for the elastic constants, 3 runs (14 atoms, 5×5×5 k-mesh): from 36 s (1 step) to 2.2 min (3 steps) on 16 vCPUs (AMD EPYC), summing to 5.0 min.", "Together these used 81 vCPU-minutes."]}}